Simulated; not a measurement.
{"formula": "Zn3Al24O40", "space_group": "Cm", "property": "band gap", "method": {"name": "HSE06, without phonons or spin–orbit coupling", "program": "dft", "known_error": "In our tests HSE06 and r²SCAN disagreed on which magnets are half-metals, as on Co₂MnSi and Co₂FeSi, and we have no test of one spin's gap against measurement."}, "notes": ["HSE06 exaggerates a metal's splitting of the spins, and can make a half-metal of one that really has no such gap, or no moments.", "The calculation keeps the crystal's symmetry, so it could miss a gap that needs orbitals or charges to order, or atoms to pair.", "The remaining notes are on the crystal's structure and ground state.", "r²SCAN can give a metal moments that are too large, or that the real one lacks, and can choose the wrong order."], "caution": "The crystal's structure or ground state is in some doubt; see the notes after the results.", "structure": {"cell": {"a": 9.741, "b": 5.664, "c": 23.031, "beta": 98.09}, "sites": [["Zn", "2a", 0.0005, 0, -0.0002], ["Zn", "2a", 0.1987, 0, 0.6039], ["Zn", "2a", 0.4011, 0, 0.1989], ["Al", "2a", 0.05, 0, 0.1443], ["Al", "2a", 0.1179, 0, 0.8685], ["Al", "2a", 0.1368, 0, 0.3785], ["Al", "2a", 0.2482, 0, 0.7448], ["Al", "2a", 0.3258, 0, 0.9746], ["Al", "2a", 0.4552, 0, 0.3487], ["Al", "2a", 0.5205, 0, 0.5755], ["Al", "2a", 0.5282, 0, 0.0763], ["Al", "2a", 0.6003, 0, 0.8017], ["Al", "2a", 0.65, 0, 0.9468], ["Al", "2a", 0.7276, 0, 0.6787], ["Al", "2a", 0.7944, 0, 0.4018], ["Al", "2a", 0.8548, 0, 0.5507], ["Al", "2a", 0.9242, 0, 0.2728], ["Al", "4b", 0.069, 0.2583, 0.4725], ["Al", "4b", 0.1771, 0.2539, 0.2721], ["Al", "4b", 0.2764, 0.2517, 0.0762], ["Al", "4b", 0.3755, 0.2579, 0.8686], ["Al", "4b", 0.4751, 0.253, 0.6787], ["O", "2a", 0.0709, 0, 0.7177], ["O", "2a", 0.0791, 0, 0.2277], ["O", "2a", 0.1539, 0, 0.5173], ["O", "2a", 0.196, 0, 0.0258], ["O", "2a", 0.2667, 0, 0.3239], ["O", "2a", 0.2758, 0, 0.8266], ["O", "2a", 0.3735, 0, 0.1168], ["O", "2a", 0.3947, 0, 0.6284], ["O", "2a", 0.4626, 0, 0.922], ["O", "2a", 0.4837, 0, 0.4255], ["O", "2a", 0.5733, 0, 0.7235], ["O", "2a", 0.5897, 0, 0.2335], ["O", "2a", 0.6671, 0, 0.5226], ["O", "2a", 0.677, 0, 0.0264], ["O", "2a", 0.7761, 0, 0.3229], ["O", "2a", 0.7761, 0, 0.8299], ["O", "2a", 0.8722, 0, 0.1163], ["O", "2a", 0.8756, 0, 0.6296], ["O", "2a", 0.9714, 0, 0.9133], ["O", "2a", 0.9808, 0, 0.4245], ["O", "4b", 0.0271, 0.2507, 0.8298], ["O", "4b", 0.033, 0.2291, 0.3227], ["O", "4b", 0.1158, 0.2837, 0.629], ["O", "4b", 0.1243, 0.2524, 0.1165], ["O", "4b", 0.2082, 0.2476, 0.4232], ["O", "4b", 0.2308, 0.2314, 0.9221], ["O", "4b", 0.323, 0.2522, 0.718], ["O", "4b", 0.3255, 0.2651, 0.2337], ["O", "4b", 0.4168, 0.2198, 0.0256], ["O", "4b", 0.4436, 0.2504, 0.5271]], "relaxed_in": "r²SCAN", "starting_structure": "a calculated one from the Materials Project"}, "values": {"band_gap_eV": 0.0, "gap_of_one_spin_eV": 5.88, "sizes_of_the_largest_moments_within_atomic_spheres_μB": {"O": 0.69}}, "ground_state": {"method": "r²SCAN", "program": "dft", "energy_above_hull_meV_per_atom": 78, "band_gap_eV": 0.0, "magnetic_order": "ferromagnetic", "kind_of_order_is_decided_in_this_method": false}, "notes_on_the_results": {"notes": ["It is a half-metal in HSE06: the majority spin has a gap of 5.88 eV, with the Fermi level about 0.2 eV above the gap's lower edge.", "In r²SCAN it is a half-metal too.", "The remaining notes are on the crystal's structure and ground state.", "The magnetic order is undecided, since the lowest states are too close to rank with confidence.", "The ground state's Fermi level lies about 0.8 eV below a gap of about 4.3 eV, with 2 holes between them for every 67 atoms. The crystal's carriers and moments are those of holes in its anions' p bands. A functional without exact exchange spreads such holes too far, and so can a hybrid on the same symmetric structure. A real crystal would probably trap them, on single anions or in bonds between two, and not be a magnetic metal."]}, "run_times": {"this_property": ["HSE06 single point with band energies (67 atoms, 25 k-points, bands at 10 k-points, spin-polarised): 3.7 min on 32 vCPUs (AMD EPYC)."]}}